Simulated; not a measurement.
{"formula": "Rb2PbHgI6", "space_group": "P1", "property": "orbital make-up of the electronic states", "method": {"name": "r²SCAN+rVV10, with Löwdin's projections of the states", "program": "our DFT code", "known_error": "In our tests on 61 crystals, our DFT code and VASP agreed within 0.05 eV on a centre and 1 point on a share nine times in ten, but another choice of orbitals often changes a share by 10 to 60% of itself, and typically moves a centre by 0.1 eV, or by 0.3 for an early metal's d and 0.7 for a metal's p."}, "notes": ["Our DFT code projects the states on free atoms' orbitals, made orthogonal by Löwdin's method, and our own script averages over energy, so counts and shares are approximate.", "A shell's centre is the mean energy of the middle 80% of its filled states, over all its element's atoms, and its marks are the means around their 10% and 90% points. Its count includes its share of the bonds, so a formally empty shell has one too.", "Energies are from the valence-band top, and states are counted down to −17 eV. A shell may have gaps between its marks, so its centre is a mean and needn't be a level. Weight in a distant band can pull a mark far out, and the centre too.", "The shares of the highest filled and the lowest empty state are means over any states that are degenerate with them. Those within 0.3 eV can differ, since a flatter band nearby can outweigh that state.", "These states are calculated without spin–orbit coupling, which would split Hg 5d, I 5p, Pb 6p and Rb 4p.", "The remaining notes are on the crystal's structure and ground state.", "Without spin–orbit coupling, the gap in r²SCAN+rVV10 of a halide of Tl or Pb is typically about 10% too narrow.", "With spin–orbit coupling a gap in r²SCAN+rVV10 is usually too narrow, so it needn't be nearer the real one than the gap without."], "caution": "Some of these results are doubtful; see the notes after them.", "structure": {"cell": {"a": 7.887, "b": 8.819, "c": 8.727, "alpha": 123.29, "beta": 100.66, "gamma": 103.39}, "sites": [["Rb", "1a", 0, 0, 0], ["Rb", "1a", 0.3415, 0.8345, 0.4855], ["Pb", "1a", 0.2224, 0.4443, 0.7275], ["Hg", "1a", 0.7724, 0.6162, 0.2561], ["I", "1a", 0.4926, 0.8635, 0.9344], ["I", "1a", 0.4084, 0.2379, 0.4567], ["I", "1a", 0.3834, 0.379, 0.0476], ["I", "1a", 0.9361, 0.4402, 0.4049], ["I", "1a", 0.8518, 1.0043, 0.5715], ["I", "1a", 0.9403, 0.5812, -0.0091]], "relaxed_in": "r²SCAN+rVV10", "starting_structure": "a calculated one from the Alexandria database"}, "values": {"filled_shells": {"Rb 4p": {"electrons_per_atom": 6.0, "centre_eV": -10.2, "lower_mark_eV": -10.3, "upper_mark_eV": -10.1}, "Pb 6s": {"electrons_per_atom": 2.0, "centre_eV": -6.78, "lower_mark_eV": -8.9, "upper_mark_eV": -1.3}, "Pb 6p": {"electrons_per_atom": 1.6, "centre_eV": null, "lower_mark_eV": null, "upper_mark_eV": -1.0}, "Hg 5d": {"electrons_per_atom": 10.0, "centre_eV": -6.33, "lower_mark_eV": -6.4, "upper_mark_eV": -5.7}, "I 5p": {"electrons_per_atom": 5.5, "centre_eV": -1.31, "lower_mark_eV": -2.9, "upper_mark_eV": -0.4}}, "shares_within_0.3_eV_of_the_valence_band_top_percent": {"I 5p": 84, "Pb 6s": 9, "Pb 6p": 4, "Hg 5d": 1, "the rest": 2}, "shares_within_0.3_eV_of_the_conduction_band_bottom_percent": {"I 5p": 38, "Pb 6p": 14, "Pb 6s": 1, "the rest": 47}, "shares_of_the_highest_filled_state_percent": {"I 5p": 82, "Pb 6s": 12, "Pb 6p": 3, "Hg 5d": 1, "the rest": 2}, "shares_of_the_lowest_empty_state_percent": {"I 5p": 37, "Pb 6p": 15, "the rest": 48}}, "ground_state": {"method": "r²SCAN+rVV10", "program": "our DFT code", "energy_above_hull_meV_per_atom": 54, "magnetic_order": "none"}, "notes_on_the_results": {"notes": ["Part of Pb 6p lies far down, among the s bands, which pull its lower mark down to −11.3 eV, and can pull its centre too, which comes out at −3.06 eV, so neither is given as a value.", "The highest energy at which Rb 4p holds most of the states is −10.05 eV, and the next band begins 2.70 eV above that.", "The rest of the states lies in shells that aren't named, such as most elements' outer s, or in no orbital, as between the atoms. At the conduction-band bottom it is so large that the named shells are a poor description. Most metals' empty p shells aren't projected on, so their neighbours' counts and shares take in part of that weight.", "The remaining notes are on the crystal's structure and ground state.", "The crystal's relaxation moved far from the starting structure."]}, "run_times": {"this_property": ["Our DFT code, r²SCAN+rVV10 single point with density of states (10 atoms, 4×4×4 k-mesh, 504-point k-mesh for the density of states): 2.6 min on 16 vCPUs (Intel Xeon)."]}}